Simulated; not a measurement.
{"formula": "SrMoF5", "space_group": "C2/c", "property": "effective masses", "method": {"name": "r²SCAN+U without spin–orbit coupling or phonons, as the bare bands' conductivity masses, averaged over each edge's carriers at 300 K", "program": "The DFT code and BoltzTraP2 26.3.1"}, "notes": ["A carrier's mass is the harmonic mean over directions.", "The distance to the next band is the least at one k-point, among the states within 0.1 eV of the edge.", "The moments are held in their order, which a real crystal may have lost at 300 K. Another order, even of nearly the same energy, can halve or double a heavy mass.", "Values are capped at 50 mₑ. A heavier mass is only rough, and the interpolation's noise can make it far too light.", "These masses can depend strongly on the U, and with the same U two codes differed by a quarter in one of our tests. Real carriers in such a crystal may hop as small polarons, which are left out.", "Coordinates of k are in the reciprocal axes of the conventional cell.", "The remaining notes are on the crystal's structure and ground state.", "The gap in r²SCAN+U may be too narrow, but a U on Mo or W can also open a gap in a crystal that is really a metal.", "r²SCAN+U can choose the wrong magnetic order, or give one to a crystal that really has none."], "caution": "Some of these results are doubtful; see the notes after them.", "values": {"electron_mass_mₑ": 2.7, "electron_masses_by_direction_mₑ": {"at 11° from the normal to the ab plane": 0.96, "along b": 25, "at 11° from a": 36}, "electron_density_of_states_mass_mₑ": 6.5, "effective_density_of_conduction_states_at_300_K_per_cm3": 4.2e+20, "conduction_bottom_at": "zone-boundary point k = (0, 1, 0)", "distance_to_the_next_conduction_band_of_its_spin_eV": 0.26, "hole_mass_mₑ": "over 50", "hole_masses_by_direction_mₑ": {"along a": 36, "along b": 44, "normal to the ab plane": "over 50"}, "hole_density_of_states_mass_mₑ": 22, "effective_density_of_valence_states_at_300_K_per_cm3": 2.6e+21, "valence_top_at": "zone-boundary point k = (0.5, 0.5, 0)", "distance_to_the_next_valence_band_of_its_spin_eV": 0.23}, "structure": {"cell": {"a": 6.599, "b": 9.137, "c": 8.836, "beta": 125.57}, "sites": [["Sr", "4e", 0, 0.1348, 0.25], ["Mo", "4c", 0.25, 0.25, 0], ["F", "4e", 0, 0.86, 0.25], ["F", "8f", -0.0503, 0.3067, 0.0043], ["F", "8f", 0.235, 0.0666, 0.1233]], "relaxed_in": "r²SCAN+U (U = 2.7 eV on Mo)", "starting_structure": "a calculated one from the Alexandria database"}, "ground_state": {"method": "r²SCAN+U", "program": "dft", "energy_above_hull_meV_per_atom": 51, "magnetic_order": "antiferromagnetic"}, "notes_on_the_results": {"notes": ["Holes, whose edge lies at the zone-boundary point k = (0.5, 0.5, 0): 36.1 mₑ along a, 43.8 along b and 1100 normal to the ab plane, with a harmonic mean of 58. Their density-of-states mass, with all bands and valleys, is 22.0 mₑ. At the edge's own wavevector, the next band of its spin lies 0.29 eV lower. Among the states within 0.1 eV of the edge, that vertical distance falls to about 0.23 eV.", "The remaining notes are on the crystal's structure and ground state.", "The crystal's relaxation moved far from the starting structure.", "Started from a learned potential's guess instead, DFT relaxes the crystal into another form, with space group C2/c and 13.50 Å³ per atom, which is 31 meV per atom lower, and which the energy above the hull doesn't count.", "Another structure of this formula, one built by analogy in space group C2/c too but with its atoms arranged differently, lies 26 meV per atom below the crystal."], "on_the_method": {"known_error": "We have no test on magnets or on bands as narrow as its holes', whose masses depend strongly on the functional and the U, and whose real carriers often hop as small polarons."}}, "run_times": {"this_property": ["r²SCAN+U single point with band energies, 5 runs (14 atoms, 192 k-points, spin-polarised): from 27 s (bands at 127 k-points) to 54 s (bands at 320 k-points) on 16 vCPUs, summing to 3.2 min.", "BoltzTraP2, band interpolation and Boltzmann transport (14 atoms, 10 bands, 661 irreducible k-points): 14 s on 4 vCPUs (Intel Xeon).", "Together these used 53 vCPU-minutes."]}}